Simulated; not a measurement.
{"formula": "BaNiCl5", "space_group": "Immm", "property": "relaxed structure and formation energy", "method": {"name": "r²SCAN+U+rVV10 (U = 2.4 eV on Ni)", "program": "dft", "known_error": "On oxides and halides with a U in our tests, it missed measured formation enthalpies by 0.03 eV per atom and volumes by 2% on average. Its competing phases and elements may have used any of our builds. Put on one zero, their energies agreed within 0.13 meV per atom in nine of ten, but about one magnetic run in fifty ended in another state."}, "notes": ["A learned potential took the relaxation's first steps, and DFT finished it. No distortion of lower symmetry was looked for, except any that an order of spins or orbitals brings, so the crystal may be unstable against one.", "The hull is built from a list of measured and predicted phases of these elements, in the same method. Most of those were relaxed by a learned potential and then loosely by DFT, which in a few left the potential's cell as it was.", "The energies of the metals with a U, and of O₂, F₂ and Cl₂, each have a shift that is fitted to measured formation enthalpies.", "A label such as Cl1 counts that element's sites, in the structure's order.", "The formation energy is relative to bcc Ba, Ni's fitted energy and Cl₂'s fitted energy.", "Our list of phases has no other structure of this formula, so none was compared.", "Its gap is called direct or indirect in the zone of the magnetic cell, which is twice as large as the crystal's primitive cell and folds its bands.", "In our tests on five chlorides and bromides, the gap in r²SCAN with a U was up to 1.5 eV too narrow.", "r²SCAN+U+rVV10 can choose the wrong magnetic order, or give one to a crystal that really has none."], "caution": "Some of these results are doubtful; see the notes after them.", "values": {"formation_energy_eV_per_atom": -1.596, "energy_above_hull_meV_per_atom": 115, "band_gap_eV": 0.5, "gap_is_direct": false, "least_direct_gap_eV": 0.77, "density_g_per_cm3": 3.64, "volume_Å3_per_atom": 24.3, "magnetic_order": "antiferromagnetic", "kind_of_order_is_decided_in_this_method": true, "net_moment_μB_per_formula_unit": 0.0, "dimensions_of_bonding": 2, "is_polar": false, "nearest_neighbours_Å": {"Ni–Cl": 2.22, "Ba–Cl": 3.23}, "neighbours": {"Ba": "14 Cl (2 at 3.23, 8 at 3.36 and 4 at 4.05 Å)", "Ni": "6 Cl (4 at 2.22 and 2 at 2.50 Å) [NiCl₆ octahedron, uneven bonds]", "Cl1": "2 Ni at 2.50 Å (180° apart) and 2 Ba at 3.23 Å", "Cl2": "1 Ni at 2.22 Å and 3 Ba (2 at 3.36 and 1 at 4.05 Å)"}, "lowest_mixture_of_other_formulas": [{"formula": "BaCl2", "space_group": "Pnma", "share_of_atoms": 0.429, "formation_energy_eV_per_atom": -2.955, "structure_is_from": "the Materials Project"}, {"formula": "NiCl2", "space_group": "R-3m", "share_of_atoms": 0.429, "formation_energy_eV_per_atom": -1.039, "structure_is_from": "the Materials Project"}, {"formula": "Cl2", "share_of_atoms": 0.143}], "energy_above_that_mixture_meV_per_atom": 115}, "structure": {"cell": {"a": 5.007, "b": 6.455, "c": 10.525}, "sites": [["Ba", "2a", 0, 0, 0], ["Ni", "2c", 0.5, 0.5, 0], ["Cl", "2d", 0.5, 0, 0.5], ["Cl", "8l", 0, 0.2474, 0.3538]], "relaxed_in": "r²SCAN+U+rVV10 (U = 2.4 eV on Ni)", "before_relaxation": {"source": "a calculated one from the Alexandria database", "space_group": "Immm", "cell": {"a": 4.853, "b": 6.555, "c": 12.076}, "sites": [["Ba", "2a", 0, 0, 0], ["Ni", "2c", 0.5, 0.5, 0], ["Cl", "2d", 0.5, 0, 0.5], ["Cl", "8l", 0, 0.2426, 0.3707]]}}, "notes_on_the_results": {"notes": ["Through its 14 Cl, Ba shares faces with 2 Ba and 4 Ni, edges with 8 Ba and 2 Ni, and corners with 2 Ba. Through its 6 Cl, Ni shares faces with 4 Ba, edges with 2 Ba, and corners with 2 Ni (Ni–Cl–Ni 180°).", "The strongest bonds, judged by their lengths, form layers, and the shortest contact between those is Cl–Cl at 3.32 Å.", "Occupations of the d shells' natural orbitals, out of 1 for each spin, with U = 2.4 eV on Ni: Ni, majority 1.00 × 3, 0.99, 0.74 and minority 1.00 × 2, 0.99, 0.40, 0.24.", "The electrons with a U may settle in several states, and this is the lowest that a search found in this cell."]}, "run_times": {"relaxation_and_ground_state": ["The learned potential PET-OMat, first guess at the structure, which DFT may not use (7 atoms): 9 s on 4 vCPUs (AMD EPYC).", "r²SCAN+U+rVV10 single point, 15 runs: from 3 s (7 atoms, 72 k-points, light settings) to 20 s (7 atoms, 72 k-points, spin-polarised) on 4 vCPUs, summing to 2.0 min.", "r²SCAN+U+rVV10 single point, 5 runs (14 atoms, spin-polarised, light settings): from 7 s (48 k-points) to 13 s (64 k-points) on 16 vCPUs (Intel Xeon), summing to 50 s.", "r²SCAN+U+rVV10 search for the lowest filling of the orbitals, 3 runs (spin-polarised, light settings): from 15 s (14 atoms, 12 k-points) to 1.7 min (7 atoms, 16 k-points) on 4 vCPUs, summing to 2.7 min.", "r²SCAN+U+rVV10 relaxation, 5 runs (spin-polarised): from 9 s (7 atoms, 120 k-points, 2 steps) to 35 s (7 atoms, 240 k-points, 9 steps) on 16 vCPUs, summing to 1.7 min.", "r²SCAN+U+rVV10 single point with band energies, 2 runs (14 atoms, 120 k-points, spin-polarised): 31 s (bands at 66 k-points) and 38 s (bands at 113 k-points) on 16 vCPUs (Intel Xeon).", "Together these used 78 vCPU-minutes."]}}